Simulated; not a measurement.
{"formula": "MgCdTe2", "space_group": "Pmc2_1", "property": "shifts of the vibrations at Γ with pressure", "method": {"name": "harmonic modes at Γ, from force constants by displacements in r²SCAN+rVV10, in cells with 2% less and more volume, with the shape and atoms relaxed", "program": "The DFT code, with our own scripts for the modes and their slopes", "known_error": "In our tests on 14 insulators without moments, half of 62 measured slopes, all under 10 cm⁻¹ per GPa, were met within 0.4, and nine in ten within 1.1."}, "notes": ["A Grüneisen parameter is −d ln ν/d ln V, and a slope is that times the frequency over the bulk modulus, both at zero pressure and 0 K.", "Under 50 cm⁻¹ neither a Grüneisen parameter nor a slope counts as a value, since a small error in the forces can change them much.", "In our tests, two codes' Grüneisen parameters differed by up to 0.15 for lines above 170 cm⁻¹, and mostly by up to 0.4 for those from 90 to 150, and none under 90 was compared. For a line near 90 cm⁻¹ that pressure softens fast, they were −5.9 and −4.4.", "Polar modes are taken at their transverse frequencies.", "The values leave out spin–orbit coupling.", "The remaining notes are on the crystal's structure and ground state.", "The gap in r²SCAN+rVV10 is typically 20 to 30% too narrow, by our tests.", "With spin–orbit coupling a gap in r²SCAN+rVV10 is usually too narrow, so it needn't be nearer the real one than the gap without."], "values": {"highest_mode_slope_cm-1_per_GPa": 9.1, "highest_mode_gruneisen_parameter": 1.42, "least_gruneisen_parameter_of_modes_from_50_cm-1": -1.3, "modes": [{"frequency_cm-1": 28, "symmetry": "A2", "allowed_in": "Raman", "gruneisen_parameter": null, "slope_cm-1_per_GPa": null, "kinetic_energy_and_motion": "Cd 53%, Te 47%"}, {"frequency_cm-1": 31, "symmetry": "A1", "allowed_in": "Raman and infrared", "gruneisen_parameter": null, "slope_cm-1_per_GPa": null, "kinetic_energy_and_motion": "Te 59%, Cd 36%"}, {"frequency_cm-1": 37, "symmetry": "A2", "allowed_in": "Raman", "gruneisen_parameter": null, "slope_cm-1_per_GPa": null, "kinetic_energy_and_motion": "Te 84%, Mg 16%"}, {"frequency_cm-1": 43, "symmetry": "B1", "allowed_in": "Raman and infrared", "gruneisen_parameter": null, "slope_cm-1_per_GPa": null, "kinetic_energy_and_motion": "Te 63%, Cd 26%"}, {"frequency_cm-1": 50, "symmetry": "B2", "allowed_in": "Raman and infrared", "gruneisen_parameter": null, "slope_cm-1_per_GPa": null, "kinetic_energy_and_motion": "Te 56%, Cd 39%"}, {"frequency_cm-1": 60, "symmetry": "A1", "allowed_in": "Raman and infrared", "gruneisen_parameter": -1.3, "slope_cm-1_per_GPa": -1.9, "kinetic_energy_and_motion": "Te 61%, Cd 27%"}, {"frequency_cm-1": 101, "symmetry": "B2", "allowed_in": "Raman and infrared", "gruneisen_parameter": 0.8, "slope_cm-1_per_GPa": 2.0, "kinetic_energy_and_motion": "Te 74%, Cd 23%"}, {"frequency_cm-1": 119, "symmetry": "B2", "allowed_in": "Raman and infrared", "gruneisen_parameter": 0.8, "slope_cm-1_per_GPa": 2.4, "kinetic_energy_and_motion": "Te 84%"}, {"frequency_cm-1": 122, "symmetry": "A1", "allowed_in": "Raman and infrared", "gruneisen_parameter": 1.4, "slope_cm-1_per_GPa": 4.2, "kinetic_energy_and_motion": "Te 96%"}, {"frequency_cm-1": 134, "symmetry": "A1", "allowed_in": "Raman and infrared", "gruneisen_parameter": 1.5, "slope_cm-1_per_GPa": 4.9, "kinetic_energy_and_motion": "Cd 64%, Te 35%; stretches Cd–Te"}, {"frequency_cm-1": 139, "symmetry": "A2", "allowed_in": "Raman", "gruneisen_parameter": 1.8, "slope_cm-1_per_GPa": 6.3, "kinetic_energy_and_motion": "Te 53%, Cd 47%; stretches Cd–Te"}, {"frequency_cm-1": 140, "symmetry": "B1", "allowed_in": "Raman and infrared", "gruneisen_parameter": 1.8, "slope_cm-1_per_GPa": 6.3, "kinetic_energy_and_motion": "Te 55%, Cd 45%; stretches Cd–Te"}, {"frequency_cm-1": 142, "symmetry": "B2", "allowed_in": "Raman and infrared", "gruneisen_parameter": 1.6, "slope_cm-1_per_GPa": 5.7, "kinetic_energy_and_motion": "Cd 53%, Te 47%; stretches Cd–Te"}, {"frequency_cm-1": 146, "symmetry": "B2", "allowed_in": "Raman and infrared", "gruneisen_parameter": 1.7, "slope_cm-1_per_GPa": 6.1, "kinetic_energy_and_motion": "Te 57%, Cd 43%; stretches Cd–Te"}, {"frequency_cm-1": 146, "symmetry": "A1", "allowed_in": "Raman and infrared", "gruneisen_parameter": 1.8, "slope_cm-1_per_GPa": 6.6, "kinetic_energy_and_motion": "Te 60%, Cd 39%; stretches Cd–Te"}, {"frequency_cm-1": 241, "symmetry": "A1", "allowed_in": "Raman and infrared", "gruneisen_parameter": 1.88, "slope_cm-1_per_GPa": 11.2, "kinetic_energy_and_motion": "Mg 83%, Te 17%; stretches Mg–Te"}, {"frequency_cm-1": 245, "symmetry": "B1", "allowed_in": "Raman and infrared", "gruneisen_parameter": 1.8, "slope_cm-1_per_GPa": 11.0, "kinetic_energy_and_motion": "Mg 83%, Te 17%; stretches Mg–Te"}, {"frequency_cm-1": 246, "symmetry": "A2", "allowed_in": "Raman", "gruneisen_parameter": 1.8, "slope_cm-1_per_GPa": 11.0, "kinetic_energy_and_motion": "Mg 84%, Te 16%; stretches Mg–Te"}, {"frequency_cm-1": 250, "symmetry": "A1", "allowed_in": "Raman and infrared", "gruneisen_parameter": 1.43, "slope_cm-1_per_GPa": 8.8, "kinetic_energy_and_motion": "Mg 93%; stretches Mg–Te"}, {"frequency_cm-1": 253, "symmetry": "B2", "allowed_in": "Raman and infrared", "gruneisen_parameter": 1.55, "slope_cm-1_per_GPa": 9.7, "kinetic_energy_and_motion": "Mg 90%; stretches Mg–Te"}, {"frequency_cm-1": 258, "symmetry": "B2", "allowed_in": "Raman and infrared", "gruneisen_parameter": 1.42, "slope_cm-1_per_GPa": 9.1, "kinetic_energy_and_motion": "Mg 92%; stretches Mg–Te"}], "bulk_modulus_GPa": 40, "percent_change_of_axes_for_1_percent_of_volume": {"a": 0.34, "b": 0.35, "c": 0.31}}, "structure": {"cell": {"a": 4.588, "b": 7.908, "c": 7.498}, "sites": [["Mg", "2a", 0, 0.1665, 0], ["Cd", "2b", 0.5, 0.3332, 0.4986], ["Te", "2a", 0, 0.1639, 0.6283], ["Te", "2b", 0.5, 0.3293, 0.1211]], "relaxed_in": "r²SCAN+rVV10", "starting_structure": "a calculated one from the Alexandria database"}, "ground_state": {"method": "r²SCAN+rVV10", "program": "dft", "energy_above_hull_meV_per_atom": 4, "magnetic_order": "none"}, "notes_on_the_results": {"notes": ["A separate calculation of its harmonic spectrum, by frozen waves, found no imaginary mode at its own wavevectors."]}, "run_times": {"this_property": ["r²SCAN+rVV10 relaxation in a fixed cell, 6 runs (8 atoms, 144 k-points): from 13 s (1 step) to 20 s (4 steps) on 16 vCPUs (AMD EPYC), summing to 98 s.", "r²SCAN+rVV10 finite-difference Γ-point phonons with their ground state, 3 runs (8 atoms, 54 k-points): 50 to 55 s each on 16 vCPUs (AMD EPYC), summing to 2.6 min.", "Together these used 68 vCPU-minutes."]}}